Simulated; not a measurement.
{"formula": "Cs6AmS4", "space_group": "P6_3mc", "property": "refractive index and optical absorption", "method": {"name": "r²SCAN+rVV10 by independent particles, moved to HSE06's gap, without excitons, local fields, phonons or spin–orbit coupling", "program": "dft"}, "notes": ["The remaining notes are on the crystal's structure and ground state.", "Nearly all the compounds of Am from which the hull is built are copies of like elements' compounds, so a missing competing phase is likelier than usual.", "A partly filled 5f shell has several states in r²SCAN, and a calculation can end in one that is up to 0.1 eV per atom above the lowest, with another gap and another ranking of the magnetic orders. In our tests against measurement, r²SCAN bound trivalent americium too weakly, by about 0.8 eV for each Am atom, and tetravalent by 0.4. So it can make americium divalent where it really isn't.", "The ground state's moments on americium are the spins alone, without the orbital moments that spin–orbit coupling brings. In trivalent americium, the usual kind, the orbital moment cancels the spin, so americium may really have no moment.", "r²SCAN puts the filled 5f levels of americium too high and the empty ones too low, so the real gap may be much wider than r²SCAN's.", "With spin–orbit coupling a gap in r²SCAN+rVV10 is usually too narrow, so it needn't be nearer the real one than the gap without.", "r²SCAN+rVV10 can choose the wrong magnetic order, or give one to a crystal that really has none."], "caution": "Some of these results are doubtful; see the notes after them.", "structure": {"cell": {"a": 11.035, "c": 8.295}, "sites": [["Cs", "6c", 0.1449, 0.8551, 0], ["Cs", "6c", 0.4702, 0.5298, 0.3084], ["Am", "2b", "1/3", "2/3", 0.6957], ["S", "2b", "1/3", "2/3", 0.0284], ["S", "6c", 0.1938, 0.8062, 0.5967]], "relaxed_in": "r²SCAN+rVV10", "starting_structure": "a guess, made by putting other elements into another crystal's structure, with its cell estimated from like compounds, by learned potentials and a fit to DFT's volumes"}, "values": {"refractive_index_at_589_nm": null, "onset_of_direct_absorption_at_1_per_μm_eV": null}, "ground_state": {"method": "r²SCAN+rVV10", "program": "dft", "energy_above_hull_meV_per_atom": 22, "magnetic_order": "antiferromagnetic", "kind_of_order_is_decided_in_this_method": false}, "notes_on_the_results": {"notes": ["The unshifted direct gap is under 0.15 eV. The dipoles grow as one over that gap, and a shift doesn't shrink them, so the absorption near the edge can be far too high. So none of the figures in these notes is given as a value.", "Optical spectrum by independent particles, in the DFT code with r²SCAN+rVV10, without excitons, local fields, phonons or spin–orbit coupling. Every transition is moved up by 1.06 eV, which makes the least direct gap 1.19 eV, as in HSE06. The band gap in HSE06 is 1.17 eV, and without phonons nothing is absorbed between the two.", "The transition across r²SCAN+rVV10's least direct gap, at Γ, is forbidden or nearly so: its Kane energy 2|p|²/m is under 0.01 eV. No transition at that point up to 3.0 eV higher has a mean Kane energy of 1 eV.", "Averaged over polarisations, absorption reaches 1 per μm (10⁴ cm⁻¹) at 1.25 eV, which is 0.09 eV above the band gap of 1.17 eV, and 10 per μm at 4.27 eV. At 589 nm (2.10 eV) it is 0.81 per μm.", "The polarisations' onsets lie close together: their spread, from where one reaches 1 per μm to where all do, is 0.04 eV.", "Up to 8 eV, the mean ε₂, smoothed by 0.1 eV, has peaks of 1.4 at 1.5 eV, 1.2 at 2.6 eV and 5.0 at 6.2 eV.", "With the ions held, the mean permittivity is 4.06 in the static limit, for a long-wave index of 2.01 and a birefringence of 0.001. At 589 nm the mean refractive index is 1.93 (1.92 across c and 1.93 along c), with a birefringence of 0.011. That photon's energy lies above the direct gap, so the index there is the real part of a complex one, and can change fast with the wavelength. The mean index rises by 0.0819 from 656 to 486 nm, for an Abbe number of 11.4, which doesn't count, since the crystal absorbs at or near those wavelengths.", "Sunlight (AM1.5G) offers 41.6 mA/cm² above the band gap of 1.17 eV, of which a film 500 nm thick on a mirror, with no reflection at its front, absorbs 32.8. With only the radiative loss of a perfect absorber with that gap, the film's efficiency would be 26.2%.", "The shift exceeds the gap that it corrects, so the strength of the absorption near the edge is uncertain. In a magnet one shift for all transitions is crude, and those within an ion's own shell, which colour many such crystals, are missing. With Am, spin–orbit coupling could lower the edge by anything from almost nothing to about 1.2 eV, and no value from this spectrum is corrected for that. If p, d or f levels of Am form a band edge, spin–orbit coupling mixes them, which can brighten a weak or forbidden transition, though not one that parity forbids. r²SCAN+rVV10 misplaces the f levels of Am, so the transitions from or to them are unreliable.", "The remaining notes are on the crystal's structure and ground state.", "The magnetic order is undecided, since the lowest states are too close to rank with confidence. The spins lie 7.6 Å or more apart and hardly couple, so they would be paramagnetic at all but the lowest temperatures."], "on_the_method": {"known_error": "Our tests don't cover a spectrum that fails its checks."}}, "run_times": {"this_property": ["HSE06 single point with band energies (22 atoms, 12 k-points, bands at 4 k-points, spin-polarised): 7.3 min on 32 vCPUs (Intel Xeon).", "PBEsol+U single point (22 atoms, 2×2×2 k-mesh, spin-polarised): 47 s on 4 vCPUs (Intel Xeon).", "HSE06 single point (22 atoms, 12 k-points, spin-polarised): 2.9 min on 32 vCPUs (Intel Xeon).", "r²SCAN+rVV10 single point with independent-particle optics, 2 runs (22 atoms, 80 k-points, spin-polarised): 2.6 min (1 k-point for the optics, 55 empty bands) and 65 min (170 empty bands, k·p interpolation between the k-points) on 16 vCPUs (Intel Xeon).", "Together these used 23 vCPU-hours."]}}